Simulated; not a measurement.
{"formula": "ZrTaN", "space_group": "P4/nmm", "property": "phonon-limited electrical resistivity", "method": {"name": "Harmonic phonons and their coupling to the electrons by linear response in PBEsol, with spin–orbit coupling, and then the Boltzmann equation, whose result our own script scales to the converged plasma energy", "program": "dft", "known_error": "In our tests on 16 heavy metals it gave 0.6 to 1.3 times the measured resistivities, and typically 0.85 times."}, "notes": ["The mesh of phonons stands for a supercell 12 Å wide. The electrons' smearing of 0.4 eV, with which the phonons were calculated, can hide a weak charge-density wave. For the sums over the Fermi surface, the phonons and their coupling were interpolated onto a much denser mesh.", "The resistivity that is given without an axis is the inverse of the conductivity's mean over directions, the mean free path is a mean too, and the plasma energy a root mean square.", "In our tests on 19 superconductors, which were without spin–orbit coupling, λ in PBEsol missed the value inferred from experiment by a factor of 1.4 on average.", "It's in PBEsol since we don't run r²SCAN's linear response with spin–orbit coupling."], "caution": "Some of these results are doubtful; see the notes after them.", "structure": {"origin_choice": 2, "cell": {"a": 3.34, "c": 7.779}, "sites": [["Zr", "2c", 0.25, 0.25, 0.1442], ["Ta", "2c", 0.25, 0.25, 0.5878], ["N", "2c", 0.25, 0.25, 0.859]], "relaxed_in": "r²SCAN", "starting_structure": "a calculated one from the Alexandria database"}, "values": {"resistivity_300K_microohm_cm": 21, "resistivity_by_axis_300K_microohm_cm": {"a": 19, "c": 31}, "resistivity_rise_300K_percent_per_K": 0.41, "resistivity_77K_microohm_cm": 2.5, "resistivity_of_8nm_wire_along_best_of_three_axes_300K_microohm_cm": 31, "current_weighted_mean_free_path_300K_nm": 6.4, "drude_lifetime_300K_fs": 8.9, "electronic_thermal_conductivity_by_wiedemann_franz_300K_W_per_m_K": 34, "plasma_energy_eV": 5.1, "plasma_energy_by_axis_eV": {"a": 5.5, "c": 4.1}, "root_mean_square_fermi_speed_1e6_m_per_s": 0.53, "states_of_both_spins_at_fermi_level_per_eV_per_atom": 0.49, "electron_phonon_coupling_lambda": 0.47, "transport_electron_phonon_coupling": 0.61, "phonon_energy_below_which_half_of_the_transport_coupling_lies_meV": 23, "phonon_energy_below_which_half_of_the_resistivity_at_77K_lies_meV": 18}, "ground_state": {"method": "r²SCAN", "program": "dft", "energy_above_hull_meV_per_atom": 33, "magnetic_order": "none"}, "notes_on_the_results": {"notes": ["The values aren't for the structure given, but for the one to which it relaxes again in PBEsol without spin–orbit coupling, where its volume is 2.1% smaller.", "In μΩ cm, the resistivity is 1207 times the transport coupling, λ_tr, over the square of the plasma energy in eV, times 0.87 for how fully 300 K excites the phonons, and times 0.86 for the rest: the current favours the states that scatter least, and the bands change within kT of the Fermi level. The rise with temperature and the value at 77 K are by Ziman's formula, which at 77 K lay 10 to 80% above the full Boltzmann equation in our tests.", "The wire is a square one along a, the best of three directions at right angles, whose walls scatter every electron diffusely. Wires in other directions may differ: in our two tests on cubic metals, they gave up to 7% more in NiAl, and about twice as much in ReO₃.", "The mean free path isn't scaled to the converged plasma energy, and its convergence with the mesh for the Fermi surface wasn't checked. With an eighth of the points on the mesh for the Fermi surface, the resistivity comes out 7% lower, and changes by up to 7% along single directions, and the wire's differs by 2%. The density of states on the mesh for the Fermi surface is 4% above the converged one, so λ is probably about as much too high. The figure that is given for the states at the Fermi level is the converged one, and not the mesh's. The phonons' own mesh wasn't refined. At q = (0, 0, 0.5), q = (0.5, 0, 0.5) and q = (0.5, 0.5, 0.5) in the reciprocal axes of the cell that is given, where a distortion would double the primitive cell, the phonons are merely interpolated, so an instability there could be missed."]}, "run_times": {"this_property": ["PBEsol single point, 2 runs (6 atoms): 3 s (100 k-points) and 8 s (1,024 k-points) on 4 vCPUs (Intel Xeon 6975P-C).", "PBEsol relaxation (6 atoms, 432 k-points, 5 steps): 8 s on 4 vCPUs (Intel Xeon 6975P-C).", "PBEsol+SOC DFPT electron–phonon coupling with its ground state, Boltzmann resistivity and Eliashberg equations (6 atoms, 432 k-points, 16-point q-mesh, 8,192-point fine k- and q-mesh): 16 min on 60 vCPUs (AMD EPYC).", "Together these used 16 vCPU-hours."]}}